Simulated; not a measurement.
{"material": "amorphous Zr₀.₉Si₀.₁O₁.₂₂N₀.₅₂ on 4H-SiC", "family": "amorphous insulators on GaN and silicon carbide", "design": {"channel": "4H-SiC", "host": "Zr", "guest": "Si", "share": 0.1, "nitrogen": 0.3}, "what": "one cell of amorphous Zr₀.₉Si₀.₁O₁.₂₂N₀.₅₂", "formula": "Zr34N20O46Si4", "method": "Quenched from the melt with the learned potential PET-MAD, which also gave the vibrations, and relaxed with its cell in r²SCAN (our DFT code). The gap with vibrations is from one snapshot, so its difference from the gap at rest is noisy. A gap is at Γ. It passes over one filled level for every 20 anions, and up to as many empty ones that are spread over fewer than ten atoms. The optical permittivity is from r²SCAN in VASP.", "check_against_measurements": {"summary": "Barriers for holes were compared with 18 photoemission values from three groups, mostly of simple oxides on GaN. A change of insulator within one group's values was 0.63 eV off, against 1.03 eV for predicting no change, but among the metal oxides alone it was hardly better than predicting no change. Barriers for electrons failed the same check (1.6 eV off, no better than no change), and oxynitrides, the interface's own dipole and the other properties are unchecked.", "properties": {"barrier for holes": {"bar": "missed, with an error in a change of 0.63 eV, where 0.5 was allowed and predicting no change gives 1.03", "least_change_taken_as_resolved": "0.65 eV"}}, "failed": {"barrier for electrons": "an error in a change of 1.63 eV, against a bar of 0.50 and 1.60 for predicting no change"}}, "known_limit": "Against 12 measured cases on GaN and SiC, ten of this method's conduction edges were within about 0.8 eV, as often high as low. MgO's was about 3 eV too low, and that of an oxide of Al and Ti 1.5 eV too high. So a change in the barrier for electrons between insulators was no better than predicting none.", "caveats": ["By our own rule, a cell is partly crystallised if its cations' strongest Bragg peak is over half a perfect crystal's. Glassy ones have 0.15 to 0.4 of it, and some lie between.", "The hybrid's gaps of these glasses can miss those of real films by about 2 eV either way. Silica's is 9.9 eV against a measured 8.9 (Afanas'ev and Stesmans, 2000), and MgO's barriers on GaN are 2.3 eV for holes and 0.1 for electrons, against a measured 1.2 and 2.8 (Supardan and colleagues, 2019)."], "quench_ps": 14.4, "partly_crystallised": false, "density_g_cm3": 5.106, "optical_permittivity_zz": 5.24, "gap_ev": {"r2scan": 3.178, "hse06": 4.027, "dielectric_dependent_pbe0": 4.299, "dielectric_dependent_pbe0_with_vibrations": 4.118}, "cations": {"Si": {"anions_around": 4.0, "median_bond_angstrom": 1.691}, "Zr": {"anions_around": 6.265, "median_bond_angstrom": 2.151}}, "largest_force_left_ev_angstrom": 0.027, "structure_from_learned_potential": {"lattice_angstrom": [[11.145, 0.0, 0.0], [0.0, 11.145, 0.0], [0.0, 0.0, 11.145]], "sites_fractional": [["O", 0.158, 0.2891, 0.1358], ["O", 0.4388, 0.6954, 0.1624], ["O", 0.6531, 0.6795, 0.3538], ["O", 0.4491, 0.3086, 0.3317], ["N", 0.9901, 0.7172, 0.9116], ["O", 0.0835, 0.6719, 0.402], ["Zr", 0.4946, 0.0039, 0.1305], ["Zr", 0.9533, 0.703, 0.2582], ["Zr", 0.7489, 0.4302, 0.676], ["O", 0.8568, 0.6443, 0.4385], ["Zr", 0.2745, 0.3449, 0.0015], ["O", 0.9682, 0.2757, 0.3428], ["N", 0.9333, 0.8806, 0.2906], ["Zr", 0.9992, 0.5039, 0.4654], ["Zr", 0.0191, 0.051, 0.9274], ["O", 0.3446, 0.1642, 0.0735], ["Zr", 0.2124, 0.8735, 0.0753], ["O", 0.0853, 0.0039, 0.5113], ["N", 0.6164, 0.6289, 0.0029], ["O", 0.9837, 0.4856, 0.0418], ["Zr", 0.7215, 0.5062, 0.3708], ["Zr", 0.479, 0.5375, 0.6249], ["Zr", 0.2148, 0.1222, 0.2052], ["O", 0.773, 0.7973, 0.8753], ["N", 0.1426, 0.8017, 0.7041], ["N", 0.1155, 0.716, 0.158], ["Zr", 0.3786, 0.8572, 0.3707], ["O", 0.4585, 0.1737, 0.6227], ["O", 0.2655, 0.7199, 0.9632], ["N", 0.0788, 0.0193, 0.1319], ["Si", 0.6129, 0.9687, 0.4052], ["O", 0.0377, 0.2287, 0.9474], ["O", 0.6862, 0.3244, 0.3324], ["N", 0.8861, 0.12, 0.5028], ["Zr", 0.5253, 0.9907, 0.6749], ["N", 0.8256, 0.7022, 0.1111], ["Zr", 0.3521, 0.0846, 0.9002], ["N", 0.185, 0.9782, 0.9077], ["O", 0.5385, 0.0732, 0.9173], ["Si", 0.3364, 0.2378, 0.679], ["N", 0.3129, 0.9558, 0.2186], ["N", 0.317, 0.2525, 0.8302], ["O", 0.2977, 0.5951, 0.6385], ["Zr", 0.6908, 0.9725, 0.9082], ["Zr", 0.3623, 0.8155, 0.8344], ["Zr", 0.5544, 0.2702, 0.4821], ["Si", 0.9351, 0.975, 0.1682], ["N", 0.3543, 0.9815, 0.7386], ["O", 0.4381, 0.642, 0.8348], ["O", 0.4536, 0.3975, 0.0406], ["Zr", 0.9751, 0.7189, 0.7264], ["O", 0.8879, 0.3131, 0.7385], ["Zr", 0.63, 0.6789, 0.8211], ["Zr", 0.2021, 0.7165, 0.5394], ["N", 0.3293, 0.685, 0.3925], ["N", 0.5505, 0.8523, 0.8032], ["O", 0.3879, 0.9093, 0.9972], ["O", 0.2725, 0.8847, 0.5162], ["O", 0.8474, 0.0848, 0.2099], ["O", 0.8879, 0.5113, 0.2652], ["O", 0.0931, 0.3649, 0.555], ["O", 0.7843, 0.6279, 0.6892], ["Zr", 0.0059, 0.3749, 0.192], ["Zr", 0.1832, 0.4603, 0.6876], ["O", 0.6444, 0.4955, 0.1948], ["N", 0.0561, 0.582, 0.6291], ["O", 0.6899, 0.2608, 0.6301], ["Zr", 0.7998, 0.185, 0.3457], ["O", 0.5909, 0.4915, 0.7546], ["Zr", 0.8284, 0.1455, 0.6839], ["Zr", 0.1188, 0.6013, 0.9908], ["O", 0.8307, 0.3317, 0.1054], ["Zr", 0.6181, 0.7374, 0.1743], ["O", 0.7035, 0.018, 0.7191], ["O", 0.3509, 0.3756, 0.6233], ["O", 0.8395, 0.43, 0.51], ["O", 0.9972, 0.0507, 0.7407], ["Zr", 0.1725, 0.9776, 0.6768], ["O", 0.733, 0.8993, 0.4551], ["N", 0.5518, 0.9048, 0.2817], ["Zr", 0.0779, 0.193, 0.4877], ["N", 0.6352, 0.1152, 0.4201], ["Zr", 0.7762, 0.5223, 0.063], ["O", 0.7822, 0.4565, 0.8915], ["O", 0.8862, 0.8262, 0.6039], ["O", 0.1154, 0.4673, 0.314], ["O", 0.813, 0.1338, 0.8896], ["O", 0.5855, 0.1576, 0.155], ["Zr", 0.5474, 0.3244, 0.1894], ["Zr", 0.9249, 0.9397, 0.4677], ["Zr", 0.7288, 0.7307, 0.5342], ["Zr", 0.4282, 0.5892, 0.0164], ["O", 0.5098, 0.9236, 0.5056], ["Si", 0.8738, 0.7828, 0.9865], ["O", 0.2154, 0.1726, 0.6247], ["O", 0.5676, 0.6947, 0.6142], ["N", 0.2597, 0.5129, 0.0952], ["O", 0.6276, 0.8912, 0.0633], ["O", 0.2023, 0.1756, 0.3694], ["Zr", 0.2289, 0.6028, 0.2602], ["O", 0.1809, 0.4659, 0.869], ["Zr", 0.8766, 0.2999, 0.9279], ["N", 0.8879, 0.932, 0.0239], ["N", 0.5996, 0.459, 0.5133]]}, "structure_after_r2scan": {"lattice_angstrom": [[11.002, -0.37, -0.187], [-0.37, 11.453, 0.047], [-0.187, 0.047, 10.933]], "sites_fractional": [["O", 0.1716, 0.2806, 0.1448], ["O", 0.4398, 0.6853, 0.1604], ["O", 0.6564, 0.6698, 0.3397], ["O", 0.4376, 0.2602, 0.3159], ["N", 0.9769, 0.7131, 0.9112], ["O", 0.0869, 0.6564, 0.3965], ["Zr", 0.5023, 0.004, 0.1372], ["Zr", 0.9526, 0.6974, 0.2614], ["Zr", 0.7396, 0.4255, 0.6847], ["O", 0.8561, 0.6333, 0.4354], ["Zr", 0.2509, 0.3459, 0.9903], ["O", 0.9686, 0.2987, 0.3576], ["N", 0.956, 0.8679, 0.2941], ["Zr", 0.9928, 0.4914, 0.4609], ["Zr", 0.0249, 0.0671, 0.9337], ["O", 0.3788, 0.1626, 0.0847], ["Zr", 0.2105, 0.8806, 0.0758], ["O", 0.0767, 0.0114, 0.5164], ["N", 0.6109, 0.6301, 0.996], ["O", 0.9721, 0.4691, 0.0332], ["Zr", 0.715, 0.4968, 0.3638], ["Zr", 0.4748, 0.5345, 0.601], ["Zr", 0.2385, 0.1277, 0.218], ["O", 0.7647, 0.8065, 0.8736], ["N", 0.1588, 0.8001, 0.7166], ["N", 0.1143, 0.7125, 0.1564], ["Zr", 0.3749, 0.8676, 0.3801], ["O", 0.4481, 0.1857, 0.6176], ["O", 0.2581, 0.7265, 0.9664], ["N", 0.0905, 0.0273, 0.1372], ["Si", 0.6154, 0.9706, 0.4125], ["O", 0.0579, 0.2464, 0.9404], ["O", 0.6775, 0.3186, 0.3261], ["N", 0.8851, 0.1335, 0.5015], ["Zr", 0.5253, 0.0062, 0.6894], ["N", 0.8195, 0.705, 0.11], ["Zr", 0.3603, 0.0897, 0.9018], ["N", 0.1821, 0.9874, 0.9107], ["O", 0.55, 0.0771, 0.8868], ["Si", 0.3337, 0.2466, 0.6816], ["N", 0.3185, 0.9589, 0.221], ["N", 0.3201, 0.2533, 0.8365], ["O", 0.3, 0.5976, 0.6266], ["Zr", 0.7047, 0.9783, 0.9087], ["Zr", 0.3487, 0.8176, 0.8293], ["Zr", 0.5563, 0.2557, 0.4724], ["Si", 0.9507, 0.9671, 0.1761], ["N", 0.349, 0.989, 0.7406], ["O", 0.4248, 0.6494, 0.835], ["O", 0.4342, 0.4014, 0.0379], ["Zr", 0.9755, 0.7158, 0.721], ["O", 0.8858, 0.3219, 0.7493], ["Zr", 0.6141, 0.6914, 0.8085], ["Zr", 0.1993, 0.7177, 0.5399], ["N", 0.3327, 0.6974, 0.3985], ["N", 0.5405, 0.8548, 0.7921], ["O", 0.3881, 0.9191, 0.9972], ["O", 0.2589, 0.8892, 0.5141], ["O", 0.8645, 0.0527, 0.2511], ["O", 0.8944, 0.5032, 0.2653], ["O", 0.083, 0.3665, 0.5673], ["O", 0.7869, 0.6306, 0.6905], ["Zr", 0.0267, 0.3768, 0.1961], ["Zr", 0.1819, 0.4681, 0.6878], ["O", 0.6427, 0.4679, 0.1779], ["N", 0.0545, 0.5847, 0.6288], ["O", 0.6832, 0.2592, 0.6362], ["Zr", 0.8038, 0.1963, 0.3206], ["O", 0.5818, 0.5007, 0.7434], ["Zr", 0.8337, 0.1551, 0.6823], ["Zr", 0.1101, 0.6046, 0.9925], ["O", 0.8689, 0.2783, 0.1327], ["Zr", 0.6172, 0.7476, 0.1738], ["O", 0.7165, 0.0178, 0.7184], ["O", 0.3409, 0.3822, 0.6278], ["O", 0.8266, 0.4302, 0.5164], ["O", 0.9946, 0.0569, 0.7456], ["Zr", 0.165, 0.9787, 0.6808], ["O", 0.7285, 0.8954, 0.4628], ["N", 0.5547, 0.8998, 0.286], ["Zr", 0.0751, 0.1998, 0.4962], ["N", 0.6456, 0.1138, 0.4139], ["Zr", 0.7564, 0.5319, 0.0529], ["O", 0.7585, 0.4302, 0.9015], ["O", 0.9037, 0.8239, 0.5878], ["O", 0.1348, 0.4629, 0.3285], ["O", 0.8268, 0.1348, 0.9024], ["O", 0.6148, 0.1539, 0.1477], ["Zr", 0.5312, 0.3002, 0.1711], ["Zr", 0.9151, 0.9561, 0.4527], ["Zr", 0.7389, 0.7249, 0.5268], ["Zr", 0.419, 0.5849, 0.0123], ["O", 0.5066, 0.9409, 0.5128], ["Si", 0.8707, 0.7862, 0.9844], ["O", 0.208, 0.1748, 0.6335], ["O", 0.5729, 0.6923, 0.6016], ["N", 0.2415, 0.5108, 0.0976], ["O", 0.6279, 0.8999, 0.0616], ["O", 0.1933, 0.176, 0.3748], ["Zr", 0.232, 0.6075, 0.262], ["O", 0.1792, 0.4738, 0.8693], ["Zr", 0.886, 0.3064, 0.9427], ["N", 0.8949, 0.9316, 0.0272], ["N", 0.5849, 0.4475, 0.4952]]}, "run_times": ["r²SCAN and HSE06 on the channel's crystal in our DFT code (8 atoms): 8 s on 16 vCPUs (Intel Xeon).", "melt, quench and vibrations of the glass with PET-MAD, 6 runs (104 atoms): 946 to 2,155 s each on 4 vCPUs (AMD EPYC, Intel Xeon).", "r²SCAN relaxation of the glass in our DFT code, 6 runs (104 atoms): 159 to 1,494 s each on 16 vCPUs (AMD EPYC, Intel Xeon).", "levels of the glass in our DFT code, once with HSE06 and twice with dielectric-dependent PBE0, 6 runs (104 atoms): 212 to 431 s each on 16 vCPUs (AMD EPYC).", "melt and quench of the insulator on the channel with PET-MAD, 10 runs (277 atoms): 911 to 1,389 s each on 16 vCPUs (AMD EPYC, Intel Xeon).", "r²SCAN relaxation of the stack in our DFT code, 10 runs (373 atoms): 162 to 456 s each on 16 vCPUs (AMD EPYC, Intel Xeon)."]}